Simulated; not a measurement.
{"material": "amorphous SiO₂/largely crystalline HfO₂ with an oxide layer of Sn, at 3.6×10¹⁴ cations/cm²", "family": "thinner and thicker dipole layers between amorphous silica and largely crystalline hafnia", "design": {"dopant": "Sn", "codopant": null, "share": 50, "cations": 4}, "added_cations_1e14_per_cm2": {"Sn": 3.63}, "method": "Learned potentials made this structure. NEP89 quenched the two films, and PET-MAD relaxed them, and then, with every mass set to 25 u, melted the middle of the stack at 5000 K, held it at 3200 K for 4.5 ps, cooled it to 1400 K in 9 ps and then to 100 K, and relaxed it. r²SCAN at 500 eV (PAW, Γ point, dipole correction) then relaxed it for up to 12 steps, towards 0.12 eV/Å. Atoms tagged 0 stayed where the potentials put them, and those tagged 2 moved as one body. The undoped stacks' and crystalline oxides' values were calculated beforehand in the DFT code, with the same PAW files. A threshold shift is the vacuum step of a blank, which is the same stack with a layer of HfO₂, less this stack's. The blank's layer has as many cations as this one. What HSE06 adds to the blank is taken from a blank with eight. No cell was tested for whether bonds still join the silica to the hafnia.", "check_against_measurements": "At this dose the method failed its check. With La, Al and Y, mean shifts from the blank were 0.165 V off, where predicting no shift gives 0.166, though the three came out in the measured order. From the stack with no layer, which wasn't the check's zero, they were 0.05 V off. The measured values were interpolated or scaled from other doses, and the other elements and quantities are unchecked at this one. No measured shift was compared for Sn.", "limits": "There is no silicon channel, gate metal or fixed charge, and the layer was put at the interface by hand. The potentials have no explicit long-range electrostatics. PET-MAD's energies favour large dipoles more than r²SCAN's do, so it probably exaggerates differences between layers. The slab's free faces can set its gap. The melt's height is fixed by an assumed volume for each oxide, which the added thickness mostly repeats.", "note": "This is one small glass. Its step scatters from glass to glass by 0.6 to 1.2 V, depending on the layer, so only the mean of many is a prediction. A state's shares are as the DFT code divides it among the atoms, and another division would give other shares.", "zero_of_the_shifts": "The blank only adds HfO₂ to HfO₂, which should shift nothing, yet its vacuum step lies 0.21 ± 0.05 V from that of the stack with no layer, for an unknown cause. So the zero of these shifts is unsure by about that much, and those from the blank were mostly more negative than the measured ones. This layer's mean shift is negative from the blank and positive from the stack with no layer, so the calculation doesn't show which way it moves a threshold.", "threshold_shift_of_all_cells_V": {"mean": -0.082, "standard_error": 0.066, "cells": 118, "mean_from_the_stack_with_no_layer": 0.111}, "r2SCAN": {"vacuum_step_hafnia_less_silica_eV": -0.791, "slab_gap_eV": 2.059, "highest_filled_state_shares": {"O": 0.94, "Si": 0.0, "Hf": 0.05, "Sn": 0.0}, "lowest_empty_state_shares": {"O": 0.57, "Si": 0.06, "Hf": 0.0, "Sn": 0.37}, "threshold_shift_V": -1.094, "largest_force_left_eV_per_angstrom": 0.093, "dopants": {"Sn": {"effective_coordination_number": 4.6, "oxygen_bond_angstrom": 2.012, "share_of_its_oxygens_on_Si": 0.58, "share_of_its_oxygens_on_Hf": 0.47}}, "Si_O_Si_bridges": 41, "oxygens_on_one_Si": 16, "O_O_bonds": 0}, "structure_from_the_learned_potentials": {"cell_angstrom": [10.5, 10.5, 29.0], "elements": "O O Si O Si Si Si O O O O Si O O O O O O O Si O Si O Si O Si Si O O Si O Si O O O O O Si O O Si O Si Si O O Si O O O O Si Si O O O Si O Si O O O O O O O O Si O Si Si O Hf O O Hf O Hf O O Hf O Hf O O O O O Hf Hf O O Hf O O O O Hf O O Hf O O O O O O O Hf Hf O O O O Hf O Hf O Hf Hf O O Hf Hf Hf O O Hf O O Hf O Hf O O O O Hf O Hf O O O O Sn Sn O O O O O O Sn O Sn O", "tags": "011100011011011010010101011011011011110001000101111110110001100010011101221111111222212112211211212112111122122121222221122211212222211122112121111111111111", "positions_angstrom": [[1.367, 3.552, 9.448], [1.406, 4.024, 11.904], [6.736, 5.07, 9.99], [7.164, 4.01, 11.129], [2.68, 0.043, 7.653], [1.785, 3.06, 7.952], [7.221, 2.867, 6.337], [5.964, 2.132, 12.674], [8.982, 8.469, 11.354], [1.906, 1.447, 7.885], [8.413, 0.512, 11.548], [6.453, 3.77, 16.085], [5.672, 4.278, 9.04], [6.303, 2.337, 15.419], [3.161, 5.99, 11.488], [3.459, 10.0, 8.999], [1.915, 5.704, 13.784], [0.466, 3.497, 7.027], [2.461, 7.602, 8.979], [1.018, 5.049, 14.949], [6.526, 1.433, 5.936], [4.737, 6.025, 11.977], [8.234, 2.994, 7.689], [7.829, 9.599, 10.986], [9.153, 5.465, 6.959], [6.428, 3.674, 12.561], [8.796, 3.665, 14.422], [6.089, 9.77, 7.17], [0.182, 1.662, 11.178], [9.479, 1.445, 12.344], [8.081, 5.749, 9.278], [10.277, 8.026, 12.312], [4.632, 10.024, 13.434], [5.876, 3.805, 6.55], [0.966, 0.799, 15.965], [3.072, 6.09, 17.568], [5.794, 6.195, 10.733], [1.418, 2.783, 10.891], [10.291, 7.312, 8.272], [7.688, 7.738, 7.747], [4.943, 3.433, 7.86], [10.043, 4.745, 14.405], [8.811, 6.591, 8.08], [9.366, 3.856, 6.807], [3.839, 0.305, 6.505], [3.767, 8.882, 11.133], [5.399, 0.698, 6.902], [2.578, 1.59, 10.942], [0.518, 6.641, 11.742], [5.084, 4.628, 12.678], [2.895, 0.708, 18.107], [1.956, 7.369, 17.085], [1.729, 5.62, 12.178], [5.242, 8.067, 8.96], [7.353, 4.217, 13.777], [9.037, 10.182, 15.715], [3.756, 8.474, 9.531], [8.5, 3.417, 5.417], [6.584, 8.789, 8.337], [6.444, 9.194, 11.716], [0.988, 9.153, 12.386], [1.533, 9.385, 7.356], [3.312, 3.668, 7.65], [7.314, 9.8, 9.386], [9.074, 2.869, 12.878], [0.505, 9.265, 9.749], [5.182, 1.82, 8.092], [10.007, 0.911, 15.183], [9.752, 7.81, 13.819], [4.991, 8.913, 12.362], [1.046, 8.33, 8.535], [5.22, 4.79, 16.072], [8.284, 9.566, 22.048], [4.786, 0.501, 23.576], [9.299, 2.344, 15.322], [2.661, 1.984, 16.208], [1.157, 6.944, 18.62], [4.841, 5.123, 18.093], [8.242, 9.256, 19.96], [4.732, 6.679, 19.64], [9.984, 2.754, 19.416], [10.031, 5.434, 21.767], [1.279, 4.314, 22.052], [3.034, 0.178, 21.764], [3.032, 5.425, 21.758], [3.241, 2.18, 14.348], [10.034, 0.183, 21.756], [6.561, 1.169, 17.924], [1.522, 4.573, 17.788], [6.534, 6.901, 23.149], [1.282, 0.5, 23.577], [1.196, 8.522, 16.196], [4.893, 0.03, 18.033], [1.279, 2.942, 23.526], [9.71, 1.291, 17.964], [3.457, 3.464, 17.776], [4.778, 2.943, 23.53], [8.291, 5.374, 17.83], [3.031, 2.899, 21.57], [8.019, 4.324, 15.976], [6.521, 2.593, 19.498], [8.281, 5.753, 23.583], [4.918, 7.374, 12.879], [1.46, 4.089, 19.88], [10.035, 4.374, 18.052], [1.079, 1.336, 19.968], [10.032, 8.156, 21.57], [6.532, 8.155, 21.566], [6.564, 7.777, 19.415], [10.033, 6.904, 23.155], [4.783, 5.752, 23.572], [3.098, 8.525, 17.657], [10.034, 2.907, 21.569], [8.239, 4.02, 19.85], [3.034, 6.898, 23.145], [3.033, 8.151, 21.561], [10.034, 1.65, 23.15], [6.534, 0.182, 21.759], [6.534, 1.648, 23.154], [2.886, 2.38, 19.504], [8.225, 1.469, 19.851], [8.284, 0.5, 23.576], [1.283, 9.565, 22.048], [3.033, 1.648, 23.154], [0.93, 0.238, 18.236], [6.579, 3.769, 17.815], [8.282, 8.195, 23.522], [3.166, 7.847, 19.518], [4.782, 8.193, 23.52], [8.285, 2.942, 23.524], [4.782, 4.31, 22.051], [6.534, 5.429, 21.76], [8.283, 4.317, 22.054], [1.268, 9.205, 19.862], [4.362, 0.662, 16.15], [8.499, 6.757, 19.458], [1.285, 8.194, 23.521], [4.784, 9.564, 22.048], [4.883, 4.032, 19.894], [8.165, 0.046, 18.364], [1.285, 5.752, 23.578], [9.888, 9.266, 17.967], [6.528, 2.903, 21.573], [10.195, 0.647, 13.567], [5.007, 1.336, 14.25], [9.781, 8.31, 15.74], [6.49, 6.335, 18.003], [1.654, 3.808, 15.766], [1.291, 2.525, 17.931], [4.754, 1.448, 19.586], [1.058, 6.095, 16.231], [4.661, 9.244, 19.825], [10.056, 7.983, 19.496], [8.938, 6.907, 16.746], [1.624, 10.351, 11.016], [6.521, 9.157, 17.968]]}, "structure_after_r2SCAN": {"cell_angstrom": [10.5, 10.5, 29.0], "elements": "O O Si O Si Si Si O O O O Si O O O O O O O Si O Si O Si O Si Si O O Si O Si O O O O O Si O O Si O Si Si O O Si O O O O Si Si O O O Si O Si O O O O O O O O Si O Si Si O Hf O O Hf O Hf O O Hf O Hf O O O O O Hf Hf O O Hf O O O O Hf O O Hf O O O O O O O Hf Hf O O O O Hf O Hf O Hf Hf O O Hf Hf Hf O O Hf O O Hf O Hf O O O O Hf O Hf O O O O Sn Sn O O O O O O Sn O Sn O", "tags": "011100011011011010010101011011011011110001000101111110110001100010011101221111111222212112211211212112111122122121222221122211212222211122112121111111111111", "positions_angstrom": [[1.367, 3.552, 9.448], [1.305, 4.023, 11.881], [6.721, 5.075, 9.994], [7.089, 3.973, 11.11], [2.68, 0.043, 7.653], [1.785, 3.06, 7.952], [7.221, 2.867, 6.337], [5.759, 2.064, 12.586], [8.948, 8.511, 11.347], [1.906, 1.447, 7.885], [8.287, 0.559, 11.48], [6.221, 3.633, 16.002], [5.672, 4.278, 9.04], [6.123, 2.194, 15.333], [3.072, 5.999, 11.485], [3.459, 10.0, 8.999], [1.748, 5.677, 13.761], [0.466, 3.497, 7.027], [2.461, 7.602, 8.979], [0.803, 5.004, 14.877], [6.526, 1.433, 5.936], [4.657, 5.998, 11.946], [8.234, 2.994, 7.689], [7.768, 9.606, 10.984], [9.153, 5.465, 6.959], [6.261, 3.589, 12.481], [8.604, 3.608, 14.364], [6.089, 9.77, 7.17], [0.09, 1.666, 11.114], [9.36, 1.475, 12.265], [8.081, 5.749, 9.278], [10.205, 8.002, 12.31], [4.544, 9.954, 13.411], [5.876, 3.805, 6.55], [0.71, 0.696, 15.87], [2.794, 5.953, 17.528], [5.748, 6.182, 10.724], [1.352, 2.776, 10.886], [10.291, 7.312, 8.272], [7.688, 7.738, 7.747], [4.943, 3.433, 7.86], [9.818, 4.726, 14.36], [8.811, 6.591, 8.08], [9.366, 3.856, 6.807], [3.839, 0.305, 6.505], [3.763, 8.826, 11.126], [5.399, 0.698, 6.902], [2.494, 1.566, 10.966], [0.435, 6.638, 11.689], [4.934, 4.557, 12.575], [2.577, 0.575, 17.986], [1.714, 7.264, 17.032], [1.632, 5.618, 12.149], [5.242, 8.067, 8.96], [7.152, 4.109, 13.721], [8.8, 10.081, 15.54], [3.756, 8.474, 9.531], [8.5, 3.417, 5.417], [6.584, 8.789, 8.337], [6.405, 9.151, 11.719], [0.942, 9.111, 12.421], [1.533, 9.385, 7.356], [3.312, 3.668, 7.65], [7.314, 9.8, 9.386], [8.98, 2.898, 12.798], [0.505, 9.265, 9.749], [5.182, 1.82, 8.092], [9.776, 0.818, 15.071], [9.67, 7.743, 13.798], [4.951, 8.852, 12.352], [1.046, 8.33, 8.535], [4.965, 4.624, 15.964], [7.969, 9.405, 21.949], [4.471, 0.34, 23.476], [9.07, 2.25, 15.217], [2.395, 1.896, 16.122], [0.879, 6.83, 18.548], [4.559, 4.971, 17.995], [7.934, 9.108, 19.856], [4.462, 6.504, 19.568], [9.668, 2.606, 19.321], [9.716, 5.272, 21.668], [0.964, 4.153, 21.953], [2.719, 0.017, 21.665], [2.717, 5.264, 21.658], [2.998, 2.092, 14.246], [9.719, 0.022, 21.657], [6.235, 1.027, 17.839], [1.218, 4.452, 17.723], [6.219, 6.74, 23.05], [0.967, 0.339, 23.478], [0.946, 8.48, 16.239], [4.563, -0.13, 17.937], [0.964, 2.781, 23.427], [9.4, 1.153, 17.861], [3.171, 3.323, 17.68], [4.464, 2.782, 23.431], [8.012, 5.262, 17.748], [2.716, 2.738, 21.471], [7.785, 4.201, 15.911], [6.199, 2.442, 19.405], [7.966, 5.592, 23.484], [4.885, 7.315, 12.878], [1.175, 3.956, 19.784], [9.747, 4.256, 17.984], [0.765, 1.21, 19.854], [9.717, 7.995, 21.47], [6.218, 7.994, 21.466], [6.266, 7.639, 19.319], [9.718, 6.742, 23.055], [4.468, 5.591, 23.472], [2.916, 8.368, 17.585], [9.719, 2.746, 21.47], [7.925, 3.876, 19.755], [2.719, 6.737, 23.046], [2.718, 7.99, 21.462], [9.72, 1.489, 23.051], [6.22, 0.021, 21.659], [6.219, 1.487, 23.055], [2.578, 2.232, 19.413], [7.914, 1.323, 19.762], [7.969, 0.339, 23.477], [0.968, 9.404, 21.948], [2.718, 1.487, 23.055], [0.626, 0.107, 18.121], [6.312, 3.624, 17.719], [7.968, 8.034, 23.423], [2.907, 7.662, 19.451], [4.467, 8.032, 23.42], [7.97, 2.781, 23.425], [4.468, 4.149, 21.952], [6.219, 5.268, 21.661], [7.968, 4.156, 21.955], [0.943, 9.087, 19.745], [4.091, 0.588, 16.061], [8.218, 6.632, 19.358], [0.97, 8.033, 23.421], [4.469, 9.403, 21.949], [4.582, 3.869, 19.786], [7.839, -0.073, 18.283], [0.97, 5.591, 23.479], [9.54, 9.121, 17.844], [6.213, 2.742, 21.474], [10.053, 0.621, 13.458], [4.782, 1.285, 14.178], [9.547, 8.219, 15.723], [6.2, 6.195, 17.911], [1.399, 3.734, 15.676], [0.993, 2.405, 17.822], [4.43, 1.279, 19.494], [0.822, 6.045, 16.154], [4.37, 9.077, 19.745], [9.76, 7.862, 19.397], [8.666, 6.77, 16.631], [1.501, 10.354, 11.071], [6.211, 9.013, 17.873]]}, "run_times": ["melt and quench of 2 cells with the learned potential PET-MAD, 64 runs (156 atoms): 2,024 to 5,084 s each on 4 vCPUs (AMD EPYC, Intel Xeon).", "r²SCAN relaxation, 128 runs (156 atoms): 91 to 918 s each on 16 vCPUs (AMD EPYC, Intel Xeon).", "HSE06 single point, 4 runs (156 atoms): 401 to 711 s each on 16 vCPUs (AMD EPYC, Intel Xeon)."]}